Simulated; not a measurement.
{"step": "Ru(chd)(CO)* → Ru(CO)* + chd*", "abbreviations": {"chd": "1,3-cyclohexadiene, C6H8"}, "face": "RuAl(110)", "about": "Part of a network of reactions for the thermal atomic layer deposition of RuAl on itself. The slab was cut from the crystal at rev-vdW-DF2's lattice (a = 2.993 Å), and is 6.3 Å thick, with its lowest 50% of atoms held and Al and Ru outermost. In rev-vdW-DF2 its surface energy is 42% above that of the lowest face that was tried, (100), at chemical potentials midway between those of the film's equilibria with its two neighbouring solids. In rev-vdW-DF2's tests of this slab with Cl, CO and an adatom, a finer k-mesh than the energies' moved an energy of adsorption by up to 0.007 eV (0.4%), a wider cell (where the site was the same) by 0.01 eV (0.6%), and more held layers by 0.05 eV (2.7%), where the percentages are of those energies' mean size. The clean slab has no moment in rev-vdW-DF2, but r²SCAN+rVV10 has a magnetic state that is 1 meV an atom lower, which isn't used.", "method": "Plane-wave PAW DFT in our DFT code. rev-vdW-DF2 made the structures and vibrations, from starts that learned potentials proposed, and r²SCAN+rVV10, optB88-vdW and RPBE are single points on those structures. optB88-vdW is close kin to rev-vdW-DF2, so their agreement shows little, and RPBE has no dispersion, so it binds large fragments too weakly. A star marks what is adsorbed. Each fragment is alone in its cell on a clean face, where a film that grows is crowded and rough. Energies are electronic, with no zero-point energy unless they say so. The slab is Al32Ru32, with its lowest 32 atoms held, in a cell of 1.01 nm² by 25 Å, with a dipole correction. Its k-mesh is 2×2 shifted for structures and 3×3 for energies, which are extrapolated from a Gaussian smearing of 0.2 eV. Each energy had a search for lower electronic states. rev-vdW-DF2's also tested for a magnet, and the other methods have spin only where it found one. Wavenumbers are with the slab held still, so by the reduced mass the stretch of a bond to one of its atoms is too low, by up to about half where that atom is much the lighter. Reactants and products are each at their lowest found, and apart, from runs that aren't among those timed here. Atoms count as bonded within 1.22 times the sum of their covalent radii plus 0.1 Å, and hollows of different stacking aren't told apart.", "search": "The learned potential PET-MAD began 64 scans, and refined the lowest, which it also tried at 24 other places. Another learned potential climbed from 32 copies of the lowest tops. DFT tried 3 of the lowest paths, and a lower one may exist. Moves between sites and conformers are taken to be faster than the step. One calculator jumped between all these structures, which is the likely cause of any warning on its trajectory's energy.", "known_errors": ["Against 15 barriers of small molecules on Ru, Rh, Ir and NiAl, derived from measurements (three are those of functionals that match molecular beams, one of them RPBE), the mean absolute error was 0.41 eV (46% of the mean size) in rev-vdW-DF2, 0.50 (55%) in r²SCAN+rVV10, 0.35 (39%) in optB88-vdW and 0.16 (18%) in RPBE. On average rev-vdW-DF2 put the 7 from the gas 0.56 eV (77%) too low, the 5 splittings on the surface 0.29 eV (31%) too low and the 3 recombinations 0.28 eV (22%) too high. In rev-vdW-DF2, 29 differences between them of over 0.2 eV (0.87 on average) were 58% off, and 86% had the right sign. So rev-vdW-DF2 missed our pass mark (0.2 eV and 25%, with differences under 50% off and 85% right in sign). RPBE met it. Trends between faces are barely tested. No measured case had a halogen, a precursor or a large ligand, or was on Mo or a silicide.", "In all 26 whole reactions that were checked against tabulated enthalpies (of metal halides, carbonyls and RuO₄), all four methods put the way from the gaseous precursor to the film too far uphill, by a mean 1.6 to 1.9 eV a molecule (47% to 57% of the mean size). Their spread doesn't show this error, and how it's shared among the steps is unknown.", "A random 162 steps were searched again on PET-MAD alone, about three times as hard and from another seed. In rev-vdW-DF2 its top was over 0.1 eV lower (about 14% of a typical barrier) in 24, and that much higher in 11. Only 10 of the lower ones were converged saddles that lead to the products, and those were at most 0.5 eV lower.", "As a test of the program alone, VASP made r²SCAN+rVV10 single points on the same structures for 1099 steps of smaller fragments without spin. Its barriers differed from our DFT code's by a mean 0.004 eV (0.6% of their mean size), and by at most 0.03."], "outcome": "The top is a saddle that was converged on DFT's forces, with a negative curvature along its mode. DFT relaxations from its two sides gave the structures before and after it. Those could stop at 0.05 eV/Å, so either may be a shelf and no true minimum. It's the highest point of a path of several stages, not all of which DFT followed.", "top_above_the_reactants_eV": {"rev-vdW-DF2": 1.11, "r²SCAN+rVV10": 1.08, "optB88-vdW": 1.11, "RPBE": 1.4, "range": "0.32 eV, 27% of their mean size (0.03 eV without RPBE)"}, "reaction_energy_eV": {"rev-vdW-DF2": 0.63, "r²SCAN+rVV10": 0.73, "optB88-vdW": 0.63, "RPBE": 0.82, "range": "0.19 eV, 27% of their mean size (0.10 eV without RPBE)", "signs": "agree"}, "rates": {"about": "By transition-state theory, at kT/h over the highest in free energy of the top and the two sides, with no tunnelling, diffusion or count of equivalent paths. Where two fragments meet, a constant is per site, and is to be multiplied by both coverages. The adsorbate's atoms vibrate harmonically on a rigid slab, with imaginary modes and those under 50 cm⁻¹ raised to that, which understates the entropy of what is loosely bound.", "°C": [200, 300, 400], "forward": {"rev-vdW-DF2_zero_point_change_to_the_top_eV": -0.01, "rev-vdW-DF2_prefactor_over_the_top_at_300_°C_per_s": "8.6e+11", "log10_rate_constant_per_s": {"rev-vdW-DF2": [0.2, 2.2, 3.7], "r²SCAN+rVV10": [0.5, 2.5, 3.9], "optB88-vdW": [0.2, 2.2, 3.7], "RPBE": [-2.9, -0.3, 1.5], "range": [3.4, 2.8, 2.4], "range_without_RPBE": [0.3, 0.3, 0.2]}}, "backward": {"rev-vdW-DF2_zero_point_change_to_the_top_eV": 0.0, "rev-vdW-DF2_prefactor_over_the_top_at_300_°C_per_s": "9.2e+11", "log10_rate_constant_per_s": {"rev-vdW-DF2": [6.7, 7.6, 8.3], "r²SCAN+rVV10": [8.2, 8.9, 9.3], "optB88-vdW": [6.8, 7.7, 8.3], "RPBE": [5.7, 6.8, 7.5], "range": [2.5, 2.1, 1.8], "range_without_RPBE": [1.5, 1.3, 1.0]}}}, "in_rev-vdW-DF2": {"apart": {"Ru(chd)(CO)*": "Ru to 2 Al and 2 Ru; C to 1 Ru; H to 1 Ru; C to 1 Al and 2 Ru; O to 1 Ru", "Ru(CO)*": "Ru to 2 Al and 2 Ru; C to 1 Al and 2 Ru; O to 1 Ru", "chd*": "C to 1 Ru (×4)"}, "along_the_path": {"before": {"eV_against_the_top_on_the_structures_mesh": -0.56, "parting_Ru1–C14_Å": 2.12, "bonded": "Ru to 2 Al and 2 Ru; C to 1 Ru (×3); C to 1 Al and 1 Ru; O to 1 Ru"}, "top": {"eV_against_the_top_on_the_structures_mesh": 0.0, "parting_Ru1–C14_Å": 2.9, "bonded": "Ru to 2 Al and 2 Ru; C to 1 Ru (×3); C to 1 Al and 1 Ru; C to 1 Al and 2 Ru; O to 1 Ru"}, "after": {"eV_against_the_top_on_the_structures_mesh": -0.15, "parting_Ru1–C14_Å": 3.73, "bonded": "Ru to 2 Al and 2 Ru; C to 1 Ru (×4); C to 1 Al and 2 Ru; O to 1 Ru"}}, "at_the_top": {"bonds_to_the_slab_Å": {"Ru1–Al(s)": [2.39, 2.47], "Ru1–Ru(s)": [2.69, 2.69], "C2–Ru(s)": [2.17], "C4–Ru(s)": [2.18], "C6–Ru(s)": [2.3], "C6–Al(s)": [2.55], "C14–Ru(s)": [2.31], "C16–Ru(s)": [2.02, 2.39], "C16–Al(s)": [2.31], "O17–Ru(s)": [2.27]}, "own_bonds_Å": {"C2–C4": 1.43, "C4–C6": 1.44, "C6–C8": 1.51, "C8–C11": 1.53, "Ru1–H12": 1.99, "C2–C14": 1.44, "C11–C14": 1.52, "Ru1–C16": 1.96, "C16–O17": 1.26}, "bader_charge_e": -1.71, "bader_charges_e": {"Ru1": -0.5, "C2": -0.11, "C4": -0.13, "C6": -0.22, "C8": 0.06, "C11": 0.03, "C14": -0.15, "C16": 0.27, "O17": -1.1}, "work_function_eV": {"clean": 4.91, "with_it": 4.06}, "d_band_centre_of_the_bonded_atoms_when_clean_eV": -0.83, "largest_move_of_a_slab_atom_Å": 0.61, "wavenumbers_cm-1": "32 93 101 109 123 170 181 191 231 239 284 324 345 404 425 504 522 535 595 760 811 833 838 862 905 933 972 991 1020 1044 1090 1112 1135 1200 1230 1284 1292 1357 1384 1402 1405 1424 1475 2553 2898 2911 2954 2955 2993 3035 3049", "structure_Å": "Ru1 0.00 0.00 1.73; C2 0.77 4.15 2.49; H3 1.72 4.69 2.59; C4 -0.48 4.83 2.39; H5 -0.56 5.92 2.46; C6 -1.63 3.96 2.28; H7 -2.57 4.51 2.16; C8 -1.75 2.77 3.19; H9 -2.47 2.05 2.78; H10 -2.17 3.12 4.16; C11 -0.39 2.11 3.42; H12 -0.49 0.98 3.39; H13 -0.05 2.25 4.46; C14 0.68 2.71 2.51; H15 1.65 2.19 2.53; C16 0.47 -1.89 1.54; O17 0.28 -2.96 2.18; Al(s) 0.94 1.27 -0.07; Al(s) -1.06 -1.30 -0.09; Ru(s) -1.73 1.11 0.00; Ru(s) 1.69 -1.27 0.05; Ru(s) -0.12 3.67 0.57; Al(s) -2.64 3.58 -0.03; Ru(s) -0.05 -3.68 0.05"}}, "doubts": ["Some of these results are doubtful; see the notes after them."], "notes_on_the_results": {"doubts": ["On a rigid slab the saddle has no imaginary mode, so its lowest one is left out of the rates."]}, "run_times": ["a search for a fragment's poses with the learned potential PET-MAD (81 atoms): 828 s on 16 vCPUs (Intel Xeon).", "a search for a step's saddles with the learned potential PET-MAD (81 atoms): 3,451 s on 16 vCPUs (Intel Xeon).", "rev-vdW-DF2 search for a saddle and its ends in our DFT code, with the learned potential PET-MAD choosing the steps (81 atoms): 4,931 s on 16 vCPUs (Intel Xeon).", "rev-vdW-DF2 relaxation of a slab in our DFT code (64 atoms): 22 s on 16 vCPUs (AMD EPYC).", "rev-vdW-DF2 single point on a slab in our DFT code, with a search for lower electronic states, 3 runs (64 to 81 atoms): 15 to 615 s each on 16 vCPUs (AMD EPYC, Intel Xeon).", "r²SCAN+rVV10 single point on a slab in our DFT code, with a search for lower electronic states, 2 runs (64 to 81 atoms): 94 to 202 s each on 16 vCPUs (AMD EPYC, Intel Xeon).", "optB88-vdW single point on a slab in our DFT code, with a search for lower electronic states, 2 runs (64 to 81 atoms): 29 to 39 s each on 16 vCPUs (AMD EPYC).", "RPBE single point on a slab in our DFT code, with a search for lower electronic states, 2 runs (64 to 81 atoms): 24 to 44 s each on 16 vCPUs (AMD EPYC, Intel Xeon).", "searches for saddles and their ends with a learned potential, and not DFT (81 atoms): 14 s on one shared H100.", "rev-vdW-DF2 force constants of an adsorbate by finite differences in our DFT code, 3 runs (81 atoms): 359 to 632 s each on 16 vCPUs (AMD EPYC, Intel Xeon)."]}